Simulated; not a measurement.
{"formula": "CaCu6O8", "space_group": "Fm-3m", "property": "electron–phonon coupling and superconductivity", "method": {"name": "An attempt at harmonic phonons and their coupling to the electrons by linear response in r²SCAN, without spin–orbit coupling, and then at the isotropic Eliashberg equations, with an assumed μ* of 0.13, the conventional value (arXiv:cond-mat/9604124), which we take at the phonons' root mean square energy", "program": "dft", "known_error": "In our tests on 39 superconductors it gave 0.3 to 5.5 times the measured transition temperature, and typically 1.3 times, on 20 its λ was typically 1.5 times the value inferred from experiment, and a few metals that hardly superconduct, or don't, got transitions of up to 12 K."}, "notes": ["The remaining notes are on the crystal's structure and ground state.", "Without a U, r²SCAN can turn an insulating oxide or halide with moments into a metal.", "r²SCAN can give a metal moments that are too large, or that the real one lacks, and can choose the wrong order."], "caution": "Some of these results are doubtful; see the notes after them.", "values": {"electron_phonon_coupling_lambda": null, "superconducting_temperature_K": null}, "structure": {"cell": {"a": 9.156}, "sites": [["Ca", "4a", 0, 0, 0], ["Cu", "24d", 0, 0.25, 0.25], ["O", "32f", 0.1458, 0.1458, 0.1458]], "relaxed_in": "r²SCAN", "starting_structure": "a calculated one from the Materials Project"}, "ground_state": {"method": "r²SCAN", "program": "dft", "energy_above_hull_meV_per_atom": 78, "magnetic_order": "ferrimagnetic", "kind_of_order_is_decided_in_this_method": false}, "notes_on_the_results": {"notes": ["No value is given. The ground state has moments, which a run in PBEsol didn't keep, and this calculation is of the crystal without them.", "The run for the linear response has 2.9 times as many states at the Fermi level as the ground state's, so its coupling could be that of another state. Relaxed again, its volume is 0.3% smaller. The run's numbers follow all the same. They may be far off.", "The DFT code relaxed the crystal again in r²SCAN, where its volume is 0.3% smaller. Linear response gave its harmonic phonons and their coupling to the electrons, on a mesh that stands for a supercell 13 Å wide. The electrons' smearing of 0.4 eV, with which the phonons were calculated, can hide a weak charge-density wave. For the sums over the Fermi surface, the phonons and their coupling were interpolated onto a much denser mesh.", "Coupling: λ = 0.27, with 0.48 states per eV per atom at r²SCAN's Fermi level. The phonons that couple have a logarithmic mean of 34.9 meV and a root mean square of 46.0 meV, so λ⟨ω²⟩ = 575 meV². That product goes inversely as the mass of the atoms that move, so it weighs light atoms most, and compares the strength of scattering only between crystals of like masses. The highest phonon is 70.9 meV.", "Phonons under 51.7 meV give half of λ. By wavevector, the 48% of the zone that couples most strongly gives half. The three lowest of the 45 branches give 10%. By the atoms that move, Ca gives 0.01, Cu gives 0.11 and O gives 0.15.", "Transition: the isotropic Eliashberg equations give none down to 0.1 K with an assumed repulsion of μ* = 0.13, or even 0.10.", "The coupling makes the electrons 1 + λ = 1.27 times as heavy, and with that their heat capacity over the temperature is γ = 21.62 mJ/(mol K²) per formula unit. The bands alone give a plasma energy of E = 2.5 eV and a Fermi speed of v = 0.25 × 10⁶ m/s, in the mean over directions. With no isotropic transition, no gap, penetration depth or coherence length is given.", "With an eighth of the points on the mesh for the Fermi surface, λ comes out 1% lower. The full mesh's density of states is within 3% of the converged one. The phonons' own mesh wasn't refined.", "The remaining notes are on the crystal's structure and ground state.", "The magnetic order is undecided, since the lowest states are too close to rank with confidence.", "In its magnetic order, a distortion strains the crystal by up to 0.5% and shifts atoms by up to 0.03 Å, which is averaged out in the structure that is given."]}, "run_times": {"this_property": ["r²SCAN single point, 2 runs (15 atoms): 17 s (4×4×4 k-mesh) and 28 s (8×8×8 k-mesh) on 4 vCPUs (Intel Xeon).", "r²SCAN relaxation (15 atoms, 6×6×6 k-mesh, 4 steps): 19 s on 4 vCPUs (Intel Xeon).", "r²SCAN DFPT electron–phonon coupling with its ground state, Boltzmann resistivity and Eliashberg equations (15 atoms, 6×6×6 k-mesh, 2×2×2 q-mesh, 14×14×14 fine k- and q-mesh): 14 min on 60 vCPUs (Intel Xeon).", "Together these used 14 vCPU-hours."]}}